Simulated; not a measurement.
{"step": "AlH* → Al* + H*", "face": "NiAl(110)", "about": "Part of a network of reactions for the thermal atomic layer deposition of NiAl on itself. The slab was cut from the crystal at rev-vdW-DF2's lattice (a = 2.881 Å), and is 6.2 Å thick, with its lowest 50% of atoms held and Al and Ni outermost. In rev-vdW-DF2 it had the lowest surface energy of 8 endings of 5 low-index faces that aren't polar, each in its smallest cell, at chemical potentials midway between those of the film's equilibria with its two neighbouring solids. In rev-vdW-DF2's tests of this slab with Cl, CO and an adatom, a finer k-mesh than the energies' moved an energy of adsorption by up to 0.02 eV (1.2%), a wider cell (where the site was the same) by 0.01 eV (1.1%), and more held layers by 0.04 eV (2.9%), where the percentages are of those energies' mean size.", "method": "Plane-wave PAW DFT in our DFT code. rev-vdW-DF2 made the structures and vibrations, from starts that learned potentials proposed, and r²SCAN+rVV10, optB88-vdW and RPBE are single points on those structures. optB88-vdW is close kin to rev-vdW-DF2, so their agreement shows little, and RPBE has no dispersion, so it binds large fragments too weakly. A star marks what is adsorbed. Each fragment is alone in its cell on a clean face, where a film that grows is crowded and rough. Energies are electronic, with no zero-point energy unless they say so. The slab is Al32Ni32, with its lowest 32 atoms held, in a cell of 0.94 nm² by 22.5 Å, with a dipole correction. Its k-mesh is 2×2 shifted for structures and 3×3 for energies, which are extrapolated from a Gaussian smearing of 0.2 eV. Each energy had a search for lower electronic states. rev-vdW-DF2's also tested for a magnet, and the other methods have spin only where it found one. Wavenumbers are with the slab held still, so by the reduced mass the stretch of a bond to one of its atoms is too low, by up to about half where that atom is much the lighter. Reactants and products are each at their lowest found, and apart, from runs that aren't among those timed here. Atoms count as bonded within 1.22 times the sum of their covalent radii plus 0.1 Å, and hollows of different stacking aren't told apart.", "search": "The learned potential PET-MAD began 18 scans and 40 guesses with the bonds half made, and refined the lowest, which it also tried at 24 other places. Another learned potential climbed from 32 copies of the lowest tops. DFT tried 1 of the lowest paths, and a lower one may exist. Moves between sites and conformers are taken to be faster than the step. One calculator jumped between all these structures, which is the likely cause of any warning on its trajectory's energy.", "known_errors": ["Against 15 barriers of small molecules on Ru, Rh, Ir and NiAl, derived from measurements (three are those of functionals that match molecular beams, one of them RPBE), the mean absolute error was 0.41 eV (46% of the mean size) in rev-vdW-DF2, 0.50 (55%) in r²SCAN+rVV10, 0.35 (39%) in optB88-vdW and 0.16 (18%) in RPBE. On average rev-vdW-DF2 put the 7 from the gas 0.56 eV (77%) too low, the 5 splittings on the surface 0.29 eV (31%) too low and the 3 recombinations 0.28 eV (22%) too high. In rev-vdW-DF2, 29 differences between them of over 0.2 eV (0.87 on average) were 58% off, and 86% had the right sign. So rev-vdW-DF2 missed our pass mark (0.2 eV and 25%, with differences under 50% off and 85% right in sign). RPBE met it. Trends between faces are barely tested. No measured case had a halogen, a precursor or a large ligand, or was on Mo or a silicide.", "In all 26 whole reactions that were checked against tabulated enthalpies (of metal halides, carbonyls and RuO₄), all four methods put the way from the gaseous precursor to the film too far uphill, by a mean 1.6 to 1.9 eV a molecule (47% to 57% of the mean size). Their spread doesn't show this error, and how it's shared among the steps is unknown.", "A random 162 steps were searched again on PET-MAD alone, about three times as hard and from another seed. In rev-vdW-DF2 its top was over 0.1 eV lower (about 14% of a typical barrier) in 24, and that much higher in 11. Only 10 of the lower ones were converged saddles that lead to the products, and those were at most 0.5 eV lower.", "As a test of the program alone, VASP made r²SCAN+rVV10 single points on the same structures for 1099 steps of smaller fragments without spin. Its barriers differed from our DFT code's by a mean 0.004 eV (0.6% of their mean size), and by at most 0.03."], "outcome": "The top is a saddle that was converged on DFT's forces, with a negative curvature along its mode. DFT relaxations from its two sides gave the structures before and after it. Those could stop at 0.05 eV/Å, so either may be a shelf and no true minimum.", "top_above_the_reactants_eV": {"rev-vdW-DF2": 0.59, "r²SCAN+rVV10": 0.68, "optB88-vdW": 0.63, "RPBE": 0.7, "range": "0.11 eV, 17% of their mean size (0.09 eV without RPBE)"}, "reaction_energy_eV": {"rev-vdW-DF2": 0.31, "r²SCAN+rVV10": 0.34, "optB88-vdW": 0.37, "RPBE": 0.43, "range": "0.12 eV, 33% of their mean size (0.06 eV without RPBE)", "signs": "agree"}, "rates": {"about": "By transition-state theory, at kT/h over the highest in free energy of the top and the two sides, with no tunnelling, diffusion or count of equivalent paths. Where two fragments meet, a constant is per site, and is to be multiplied by both coverages. The adsorbate's atoms vibrate harmonically on a rigid slab, with imaginary modes and those under 50 cm⁻¹ raised to that, which understates the entropy of what is loosely bound.", "°C": [200, 300, 400], "forward": {"rev-vdW-DF2_zero_point_change_to_the_top_eV": -0.04, "rev-vdW-DF2_prefactor_over_the_top_at_300_°C_per_s": "9.3e+12", "log10_rate_constant_per_s": {"rev-vdW-DF2": [7.1, 8.2, 8.9], "r²SCAN+rVV10": [6.2, 7.4, 8.2], "optB88-vdW": [6.7, 7.8, 8.6], "RPBE": [5.9, 7.2, 8.1], "range": [1.2, 1.0, 0.8], "range_without_RPBE": [0.9, 0.8, 0.7]}}, "backward": {"rev-vdW-DF2_zero_point_change_to_the_top_eV": -0.03, "rev-vdW-DF2_prefactor_over_the_top_at_300_°C_per_s": "1.1e+13", "log10_rate_constant_per_s": {"rev-vdW-DF2": [10.4, 10.9, 11.2], "r²SCAN+rVV10": [9.8, 10.4, 10.8], "optB88-vdW": [10.6, 11.0, 11.4], "RPBE": [10.5, 11.0, 11.3], "range": [0.8, 0.6, 0.6], "range_without_RPBE": [0.8, 0.6, 0.6]}}}, "in_rev-vdW-DF2": {"apart": {"AlH*": "Al to 2 Al and 2 Ni", "Al*": "Al to 2 Al and 2 Ni", "H*": "H to 1 Al and 2 Ni"}, "along_the_path": {"before": {"eV_against_the_top_on_the_structures_mesh": -0.06, "parting_Al1–H2_Å": 1.85, "bonded": "Al to 2 Al and 2 Ni; H to 1 Ni"}, "top": {"eV_against_the_top_on_the_structures_mesh": 0.0, "parting_Al1–H2_Å": 2.43, "bonded": "Al to 2 Al and 2 Ni; H to 1 Al and 1 Ni"}, "after": {"eV_against_the_top_on_the_structures_mesh": -0.18, "parting_Al1–H2_Å": 3.19, "bonded": "Al to 2 Al and 2 Ni; H to 1 Al and 2 Ni"}}, "at_the_top": {"bonds_to_the_slab_Å": {"Al1–Ni(s)": [2.37, 2.44], "Al1–Al(s)": [2.83, 2.87], "H2–Ni(s)": [1.55], "H2–Al(s)": [2.0]}, "bader_charge_e": 0.29, "bader_charges_e": {"Al1": 0.7, "H2": -0.41}, "work_function_eV": {"clean": 4.89, "with_it": 4.64}, "d_band_centre_of_the_bonded_atoms_when_clean_eV": -1.53, "largest_move_of_a_slab_atom_Å": 0.19, "wavenumbers_cm-1": "179i 121 146 220 467 1575", "structure_Å": "Al1 0.00 0.00 1.86; H2 -0.73 -2.24 1.24; Al(s) -1.78 1.13 -0.03; Al(s) 1.70 -1.29 -0.07; Ni(s) 0.80 1.10 -0.08; Ni(s) -0.91 -1.31 0.01; Al(s) -0.02 -3.63 0.00"}}, "run_times": ["a search for a fragment's poses with the learned potential PET-MAD (66 atoms): 109 s on 16 vCPUs (AMD EPYC).", "a search for a step's saddles with the learned potential PET-MAD (66 atoms): 455 s on 16 vCPUs (AMD EPYC).", "rev-vdW-DF2 search for a saddle and its ends in our DFT code, with the learned potential PET-MAD choosing the steps (66 atoms): 154 s on 16 vCPUs (AMD EPYC).", "rev-vdW-DF2 relaxation of a slab in our DFT code (64 atoms): 23 s on 16 vCPUs (AMD EPYC).", "rev-vdW-DF2 single point on a slab in our DFT code, with a search for lower electronic states, 3 runs (64 to 66 atoms): 11 to 253 s each on 16 vCPUs (AMD EPYC).", "r²SCAN+rVV10 single point on a slab in our DFT code, with a search for lower electronic states, 2 runs (64 to 66 atoms): 71 to 93 s each on 16 vCPUs (AMD EPYC).", "optB88-vdW single point on a slab in our DFT code, with a search for lower electronic states, 2 runs (64 to 66 atoms): 18 to 33 s each on 16 vCPUs (AMD EPYC).", "RPBE single point on a slab in our DFT code, with a search for lower electronic states, 2 runs (64 to 66 atoms): 17 to 29 s each on 16 vCPUs (AMD EPYC).", "searches for saddles and their ends with a learned potential, and not DFT (66 atoms): 8 s on one shared H100.", "rev-vdW-DF2 force constants of an adsorbate by finite differences in our DFT code (66 atoms): 112 s on 16 vCPUs (AMD EPYC)."]}